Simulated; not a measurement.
{"formula": "V2Mn3", "space_group": "I4/mmm", "property": "relaxed structure and formation energy", "method": {"name": "r²SCAN", "program": "dft", "known_error": "On magnetic metals in our tests, it missed measured formation enthalpies by 0.08 eV per atom and volumes by 2% on average. Its competing phases and elements may have used any of our builds. Put on one zero, their energies agreed within 0.13 meV per atom in nine of ten, but about one magnetic run in fifty ended in another state."}, "notes": ["A learned potential took the relaxation's first steps, and DFT finished it. No distortion of lower symmetry was looked for, except any that an order of spins or orbitals brings, so the crystal may be unstable against one.", "The hull is built from a list of measured and predicted phases of these elements, in the same method. Most of those were relaxed by a learned potential and then loosely by DFT, which in a few left the potential's cell as it was.", "In our tests the cohesive energies of 22 transition metals missed by 0.4 eV per atom on average, and a compound carries its elements' errors in proportion.", "The states at the Fermi level are averaged over about 0.1 eV.", "A label such as Mn1 counts that element's sites, in the structure's order.", "The formation energy is relative to bcc V and antiferromagnetic δ-Mn (lower in r²SCAN than its usual form).", "Our list of phases has no other structure of this formula, so none was compared.", "r²SCAN can give a metal moments that are too large, or that the real one lacks, and can choose the wrong order.", "r²SCAN's large moments on V or Mn made several metals' volumes over 5% too large in our tests."], "structure": {"cell": {"a": 3.058, "c": 14.695}, "sites": [["V", "4e", 0, 0, 0.3983], ["Mn", "2a", 0, 0, 0], ["Mn", "4e", 0, 0, 0.1967]], "relaxed_in": "r²SCAN", "before_relaxation": {"source": "a calculated one from the Alexandria database", "space_group": "I4/mmm", "cell": {"a": 2.866, "c": 14.281}, "sites": [["V", "4e", 0, 0, 0.3991], ["Mn", "2a", 0, 0, 0], ["Mn", "4e", 0, 0, 0.1987]]}}, "values": {"formation_energy_eV_per_atom": -0.191, "energy_above_hull_meV_per_atom": 0, "cohesive_energy_eV_per_atom": 4.0, "band_gap_eV": 0.0, "states_at_fermi_level_per_eV_per_atom": 0.37, "unenhanced_sommerfeld_coefficient_mJ_per_K2_per_mol_of_atoms": 0.88, "density_g_per_cm3": 6.45, "volume_Å3_per_atom": 13.74, "magnetic_order": "antiferromagnetic", "kind_of_order_is_decided_in_this_method": true, "net_moment_μB_per_formula_unit": 0.0, "dimensions_of_bonding": 3, "is_polar": false, "nearest_neighbours_Å": {"V–Mn": 2.57}, "neighbours": {"V": "9 Mn (4 at 2.57, 4 at 2.63 and 1 at 2.96 Å) and 5 V (1 at 2.99 and 4 at 3.06 Å)", "Mn1": "8 V at 2.63 Å and 6 Mn (2 at 2.89 and 4 at 3.06 Å)", "Mn2": "5 V (4 at 2.57 and 1 at 2.96 Å) and 9 Mn (4 at 2.67, 1 at 2.89 and 4 at 3.06 Å)"}, "lowest_mixture_of_other_formulas": [{"formula": "VMn2", "space_group": "I4/mmm", "share_of_atoms": 0.6, "formation_energy_eV_per_atom": -0.161, "structure_is_by_analogy": true}, {"formula": "VMn", "space_group": "Pm-3m", "share_of_atoms": 0.4, "formation_energy_eV_per_atom": -0.224, "structure_is_from": "the Materials Project"}], "energy_above_that_mixture_meV_per_atom": -5}, "run_times": {"relaxation_and_ground_state": ["The learned potential PET-OMat, first guess at the structure, which DFT may not use (5 atoms): 12 s on 4 vCPUs (Intel Xeon).", "r²SCAN single point (5 atoms, 144 k-points, spin-polarised): 28 s on 4 vCPUs (Intel Xeon).", "r²SCAN relaxation, 2 runs (5 atoms, spin-polarised): 22 s (576 k-points, 4 steps) and 44 s (675 k-points, 11 steps) on 4 vCPUs (Intel Xeon).", "r²SCAN relaxation, 5 runs (spin-polarised): from 12 s (10 atoms, 288 k-points, 5 steps) to 26 s (10 atoms, 676 k-points, 6 steps) on 16 vCPUs (Intel Xeon), summing to 96 s.", "r²SCAN single point, 18 runs (spin-polarised): from 12 s (5 atoms, 512 k-points, light settings) to 30 s (5 atoms, 1,600 k-points) on 4 vCPUs (Intel Xeon), summing to 6.3 min.", "r²SCAN single point, 5 runs (10 atoms, spin-polarised): from 7 s to 15 s (both of those: 288 k-points, light settings) on 16 vCPUs (Intel Xeon), summing to 55 s.", "r²SCAN single point with band energies (10 atoms, 676 k-points, bands at 169 k-points, spin-polarised): 24 s on 16 vCPUs (Intel Xeon).", "Together these used 79 vCPU-minutes."]}}